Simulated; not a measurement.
{"material": "A free film of tetragonal (P4₂/nmc) Hf0.5Zr0.5O2 with (110) faces, 6 layers of cations thick, at its crystal's own lattice, with 1 × (O replaced by 2 F) on each face of the cell", "series": ["A free film of tetragonal (P4₂/nmc) Hf0.5Zr0.5O2 with (110) faces, 6 layers of cations thick, at its crystal's own lattice, with both faces ended alike. What changes is the ending.", "A free film of a compound in the phase tetragonal (P4₂/nmc) with (110) faces, 6 layers of cations thick, at its crystal's own lattice, with 1 × (O replaced by 2 F) on each face of the cell. What changes is the compound.", "A free film of Hf0.5Zr0.5O2 with faces that come from the fluorite cube's {100}, 6 layers of cations thick, at its crystal's own lattice, with 1 × (O replaced by 2 F) on each face of the cell. What changes is the phase and its face.", "A free film of tetragonal (P4₂/nmc) Hf0.5Zr0.5O2 with (110) faces, 6 layers of cations thick, at its crystal's own lattice, with n × (O replaced by 2 F) on each face of the cell. What changes is the number n."], "method": "Plane-wave PAW DFT in VASP 6.6.1, with static nuclei and a 600 eV cutoff, on a neutral periodic film of Hf6Zr6O22F4 with 14 Å of vacuum and a dipole correction. It was cut from the crystal's r²SCAN+rVV10 structure (indexed on a cell of 3.580, 3.580 and 5.181 Å at 90.0°, 90.0° and 90.0°), with a face of 5.062 × 5.181 Å at 90.0°. Hf and Zr fill alternate planes, which cross the film. Energies are on a 2×2 k-mesh that is shifted off Γ. Levels are on a 2×2 one with Γ, which can miss a band's edge, and so are HSE06's energies, as differences from r²SCAN+rVV10's. One-shot HSE06 is HSE06's energy and levels on r²SCAN+rVV10's orbitals, without self-consistency. There is no vibrational energy, substrate or electrode. The learned potential PET-MAD, with an electrostatic term of ours, relaxed 429 arrangements of a face on 1 cut of the crystal, with the inside held, and then 48 whole films. It also relaxed 6 starts made from the forms that like films take at another thickness or strain, in a smaller cell or in a like compound, or from its own with Hf and Zr exchanged. With steps from PET-MAD, r²SCAN+rVV10 relaxed 9 structures, and this is the lowest that keeps the phase. The others ended +0.16, +0.18, -0.57, -0.83, -1.45, -1.56, -2.09 and -2.20 eV from it. No larger cell was searched, and no other phase unless this film or a like one fell into it. Every atom was free, with no symmetry. The other functionals' values are single points on that structure and on its crystal's. By our own marks, a film keeps its phase if at most a twentieth of its middle layers' bonds break, as few are new, and as vectors they lie within 0.3 Å of the crystal's on average, and keep 40% of the differences between their lengths. A bond that moves by over 1.2 Å counts as broken.", "known_errors": ["We have no measured energy for this sort of ending.", "The crystals' ionisation energies in HSE06, one-shot or self-consistent, against 9 from photoemission on oxides and GaN: 7% off on average (our mark is 10%), and 3 are too large in size; the changes between them are 71% off (mark 50%), and 24 of 27 go the right way. This missed our marks.", "A search with twice the effort, from another seed, found a lower form, by over 0.02 J/m², in 3 of 34 films with an ending or moved ions that keep their phase. The largest gain was 0.09 J/m², or 8% of their mean surface energy.", "The records give the forms so found, but a film with no such start may have missed as much.", "In PBEsol, Quantum ESPRESSO's energies for each area differ from VASP's by 1.1% on average, in 82 of our bare films.", "On average over the 306 of our bare Hf0.5Zr0.5O2 films that had both, one-shot HSE06 differs from self-consistent HSE06 by 0.2% in the energy for each area, +0.05 eV (+0.6%) in the ionisation energy and +0.13 eV (+2.4%) in the gap."], "doubts": ["Some of these results are doubtful; see the notes after them."], "thickness_at_the_crystal's_density_nm": 1.52, "r²SCAN+rVV10_phase": "Of the 48 bonds that its middle has as cut, it has broken 0, and it has made 0 new. As vectors they lie 0.11 Å from the crystal's, and have 89% of the differences between their lengths. The coordination there is 6.7. So it keeps its phase. It is only metastable, as another film that was found lies 2.20 eV a cell (183 meV per cation) lower in r²SCAN+rVV10, at the same lattice. Of the 48 bonds that that one's middle has as cut, it has broken 9, and it has made 0 new. As vectors they lie 0.82 Å from the crystal's, and have 69% of the differences between their lengths. The coordination there is 6.7. So it has left its phase, as it was cut. Of the compound's crystals that we calculated, each turned and strained to fit, the nearest to its middle is monoclinic (P2₁/c), with the atoms a root-mean-square 0.05 Å off, and the next is non-polar orthorhombic (Pbcn), at 0.39 Å.", "energies": {"about": "The film's energy over that of its crystal and the gases, for the area of its two faces, so it's their mean. The cell takes up 4 HF and gives off 2 H2O, as free molecules at 0 K.", "surface_energy_J_per_m2": {"r²SCAN+rVV10": 0.47, "r²SCAN": 0.255, "PBEsol": 0.326, "LDA": 0.411, "one-shot HSE06": 0.263, "HSE06": 0.259, "spread_as_percent_of_the_main_value": 46}, "the_compound's_usual_phase": "monoclinic (P2₁/c)", "the_film's_energy_over_that_phase's_crystal_and_the_gases_meV_per_cation": {"r²SCAN+rVV10": 223.1, "r²SCAN": 183.7, "PBEsol": 195.6, "LDA": 196.9, "one-shot HSE06": 197.6, "HSE06": 195.5}, "its_own_crystal's_part_of_that_meV_per_cation": {"r²SCAN+rVV10": 94.9, "r²SCAN": 114.1, "PBEsol": 106.6, "LDA": 84.7, "one-shot HSE06": 125.9, "HSE06": 124.8}, "coverage": "3.81 × (O replaced by 2 F) per nm²", "energy_of_the_change_from_the_bare_film_eV": {"for": "each (O replaced by 2 F)", "r²SCAN+rVV10": -2.819, "r²SCAN": -2.725, "PBEsol": -2.515, "LDA": -2.909, "one-shot HSE06": -2.537, "HSE06": -2.54, "methods_agree_on_the_sign": "yes"}}, "r²SCAN+rVV10_stress": {"about": "The film's stress beyond its crystal's, as the mean of its two faces. It's positive where a face would shrink, and x is along the cell's first axis.", "surface_stress_N_per_m": {"xx": 0.85, "yy": 2.57, "xy": 0.17}}, "levels_eV": {"the_top's_vacuum_over_the_bottom's": {"r²SCAN+rVV10": 0.06, "r²SCAN": 0.06, "PBEsol": 0.05, "LDA": 0.05, "HSE06": 0.07}, "about_the_edges": "Against the vacuum beside each face. The film's own edges are its last filled and first empty levels, wherever in the film they lie. The crystal's edges are those of the bulk, placed by the mean potential at the middle layers' cations, so they leave out surface states and confinement.", "the_film's_own_edges": {"r²SCAN+rVV10": {"top": {"ionisation_energy": 8.27, "electron_affinity": 3.94}, "bottom": {"ionisation_energy": 8.2, "electron_affinity": 3.88}, "gap": 4.32}, "one-shot HSE06": {"top": {"ionisation_energy": 9.01, "electron_affinity": 3.43}, "bottom": {"ionisation_energy": 8.94, "electron_affinity": 3.37}, "gap": 5.58}, "HSE06": {"top": {"ionisation_energy": 9.05, "electron_affinity": 3.59}, "bottom": {"ionisation_energy": 8.98, "electron_affinity": 3.52}, "gap": 5.46}}, "the_crystal's_edges": {"r²SCAN+rVV10": {"top": {"ionisation_energy": 8.62, "electron_affinity": 3.81}, "bottom": {"ionisation_energy": 8.55, "electron_affinity": 3.74}, "gap": 4.81}, "one-shot HSE06": {"top": {"ionisation_energy": 9.32, "electron_affinity": 3.29}, "bottom": {"ionisation_energy": 9.26, "electron_affinity": 3.23}, "gap": 6.03}, "HSE06": {"top": {"ionisation_energy": 9.39, "electron_affinity": 3.46}, "bottom": {"ionisation_energy": 9.32, "electron_affinity": 3.39}, "gap": 5.94}}, "change_in_the_crystal's_ionisation_energy_from_the_bare_film_as_the_faces'_mean": {"r²SCAN+rVV10": 0.41, "one-shot HSE06": 0.42, "HSE06": 0.47, "methods_agree_on_the_sign": "yes"}}, "r²SCAN+rVV10_structure": {"about": "Coordinations are Hoppe's effective ones, with their weighted bond lengths. An anion's charge is Bader's, with its hydrogens'. A face's anions are those down to 1.2 Å under its outer layer of cations.", "space_group_within_0.05_A": "P1", "its_cut_leaves_two_like_faces": true, "the_crystal": {"coordination": 6.7, "bond_A": 2.15, "bader_charge_e": 2.68, "anions": ["8 O on 4 cations at 2.22 Å, -1.34 e"]}, "layers_of_cations_from_the_top": {"coordination": [6.1, 6.9, 6.6, 6.7, 7.0, 6.1], "bond_A": [2.095, 2.166, 2.148, 2.151, 2.168, 2.099], "bader_charge_e": [2.68, 2.67, 2.67, 2.68, 2.67, 2.68]}, "spacings_between_them_A": [2.597, 2.525, 2.545, 2.522, 2.6], "their_changes_from_the_crystal's_percent": [2.6, -0.2, 0.6, -0.4, 2.7], "each_face's_anions_and_any_foreign_ones_inside": {"top": ["2 F on 2 cations at 2.14 Å, -0.76 e", "1 O on 2 cations at 1.96 Å, -1.18 e", "1 O on 3 cations at 2.13 Å, -1.35 e"], "bottom": ["2 F on 2 cations at 2.14 Å, -0.76 e", "1 O on 2 cations at 1.97 Å, -1.17 e", "1 O on 3 cations at 2.16 Å, -1.36 e"]}, "cell_A": [[5.062, 0.0, 0.0], [0.0, 5.181, 0.0], [0.0, 0.0, 29.2]], "fractional_positions": {"F": "0.1810 0.6317 0.7601; 0.2294 0.1567 0.7499; 0.7458 0.7014 0.2525; 0.2368 0.7703 0.2399", "O": "0.6864 0.6914 0.7554; 0.6958 0.1694 0.6929; 0.2280 0.7604 0.6772; 0.7215 0.6764 0.6688; 0.2304 0.2702 0.6653; 0.7365 0.2874 0.5935; 0.2644 0.7131 0.5887; 0.7564 0.7944 0.5854; 0.2535 0.2094 0.5825; 0.7562 0.2098 0.5011; 0.2565 0.7999 0.5005; 0.7573 0.6953 0.5004; 0.2601 0.3123 0.4991; 0.7582 0.8076 0.4164; 0.2605 0.2170 0.4153; 0.2538 0.7204 0.4125; 0.7733 0.2945 0.4087; 0.8298 0.6715 0.3376; 0.3061 0.2789 0.3313; 0.3050 0.7811 0.3245; 0.8298 0.1793 0.3068; 0.2924 0.2730 0.2451", "Zr": "0.9400 0.8988 0.7229; 0.4880 0.9979 0.6334; 0.0024 0.9975 0.5429; 0.5005 0.0094 0.4579; 0.0160 0.0000 0.3676; 0.4925 0.0211 0.2778", "Hf": "0.4524 0.4772 0.7158; 0.0084 0.5069 0.6273; 0.5093 0.4982 0.5449; 0.0088 0.5045 0.4556; 0.5182 0.5232 0.3731; 0.0703 0.5078 0.2848"}}, "notes_on_the_results": {"doubts": ["Any faces with which it leaves its phase are passed over, so its faces needn't be those that it has at other thicknesses.", "The bare film that its change counts from is only metastable, 0.64 J/m² over one that has left the phase, in r²SCAN+rVV10.", "No barrier towards the lower film was calculated, so this one may only rest on a shoulder on the way there."]}, "run_times": ["a crystal's r²SCAN+rVV10 relaxation in VASP, with steps from PET-MAD, 5 runs (12 to 24 atoms): 246 to 776 s each on 16 vCPUs (AMD EPYC, Intel Xeon).", "a search of the faces with the learned potential PET-MAD, 5 runs (36 to 38 atoms): 146 to 513 s each on 16 vCPUs (AMD EPYC, Intel Xeon).", "a film's r²SCAN+rVV10 relaxation in VASP, with steps from PET-MAD, 14 runs (36 to 38 atoms): 490 to 2,283 s each on 16 vCPUs (AMD EPYC, Intel Xeon).", "relaxations with the learned potential PET-MAD, 8 runs (36 to 38 atoms): 29 to 80 s each on 8 vCPUs (AMD EPYC, Intel Xeon).", "a film's single points in VASP, in r²SCAN+rVV10, r²SCAN, PBEsol and the LDA, with Bader's charges by critic2, 2 runs (36 to 38 atoms): 572 to 578 s each on 16 vCPUs (AMD EPYC).", "a film's one-shot HSE06 single point in VASP, after one in r²SCAN+rVV10, 2 runs (36 to 38 atoms): 319 to 795 s each on 16 vCPUs (Intel Xeon).", "a film's HSE06 single point in VASP, after one in r²SCAN+rVV10, 2 runs (36 to 38 atoms): 3,234 to 3,255 s each on 32 vCPUs (AMD EPYC).", "a crystal's single points in VASP, in r²SCAN+rVV10, r²SCAN, PBEsol and the LDA, with Bader's charges by critic2 (12 atoms): 136 s on 8 vCPUs (Intel Xeon).", "a crystal's one-shot HSE06 single point in VASP, after one in r²SCAN+rVV10, 3 runs (12 atoms): 97 to 210 s each on 8 vCPUs (AMD EPYC).", "a crystal's HSE06 single point in VASP, after one in r²SCAN+rVV10 (12 atoms): 750 s on 16 vCPUs (AMD EPYC).", "a crystal's single points in VASP, in r²SCAN+rVV10, r²SCAN, PBEsol and the LDA, with Bader's charges by critic2, 2 runs (12 atoms): 192 to 322 s each on 16 vCPUs (AMD EPYC).", "a crystal's HSE06 single point in VASP, after one in r²SCAN+rVV10, 2 runs (12 atoms): 929 to 1,123 s each on 32 vCPUs (AMD EPYC).", "a molecule's r²SCAN+rVV10 relaxation in VASP, and its single points in the other functionals, 2 runs (2 to 3 atoms): 457 to 496 s each on 16 vCPUs (AMD EPYC)."]}